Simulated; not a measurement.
{"formula": "Mg2CoV2O8", "space_group": "Cmce", "property": "phonon spectrum", "method": {"name": "harmonic phonons by finite displacements in r²SCAN+U", "program": "The DFT code for the forces and phonopy 4.13 for the interpolation, with our own scripts for the force constants and sums", "known_error": "In our tests of r²SCAN on magnetic insulators, mostly with a U, the highest optical frequency at Γ, without any longitudinal shift, was typically 1% from the measured one and at worst 35% (17 crystals), and the entropy, which lacks the spins' part, up to 22% too low (4)."}, "notes": ["The force constants are from frozen waves at 6 distinct wavevectors, on a superlattice that is at least 12 Å across.", "The LO–TO splitting is from Born charges and ε∞ found by perturbation theory with PBEsol+U, on the crystal as relaxed in PBEsol+U, with a U of 3.32 eV on Co and 2.4 eV on V, so the longitudinal modes and the highest frequency are less sure than the rest.", "The optical frequencies at Γ are without the shift of the longitudinal modes.", "The sums over the modes are given whether or not the crystal survives to each temperature, and leave out anharmonicity, thermal expansion and the spins' part.", "An instability between the calculated wavevectors could be missed, as could a weak one to a uniform strain.", "The Debye temperature is that of a Debye spectrum with the same mean frequency, and can lie far from the usual one, which rests on the sound waves.", "The dispersion's lines are in the reciprocal axes of the conventional cell, and run from Γ up to the wave that doubles the primitive cell. A point with * is interpolated, which is least sure for the lowest branches, and can make a real mode imaginary. At ζ = 0 the longitudinal modes have their shift for that direction.", "Wavevectors q are in the reciprocal axes of the conventional cell. After ≡ comes the shortest equivalent one.", "The remaining notes are on the crystal's structure and ground state.", "In our tests on oxides, the gap in r²SCAN with a U missed measured ones by 0.5 eV on average, and was about as often too wide as too narrow.", "r²SCAN+U can choose the wrong magnetic order, or give one to a crystal that really has none."], "caution": "The crystal's structure or ground state is in some doubt; see the notes after the results.", "values": {"has_imaginary_modes": false, "highest_frequency_cm-1": 954, "optical_frequencies_at_gamma_cm-1": [130, 141, 144, 148, 159, 161, 169, 177, 190, 196, 199, 210, 213, 215, 224, 224, 226, 230, 241, 257, 261, 263, 270, 277, 280, 293, 299, 304, 309, 315, 326, 329, 332, 333, 333, 346, 353, 354, 358, 361, 374, 376, 377, 387, 404, 410, 416, 422, 426, 427, 450, 452, 453, 459, 464, 468, 472, 482, 496, 679, 682, 694, 740, 788, 799, 811, 825, 831, 839, 856, 859, 863, 870, 874, 904], "highest_longitudinal_frequency_at_gamma_cm-1": 948, "frequencies_at_zone_boundary_cm-1": {"q = (0, 0, 1/2)": [76, 76, 84, 84, 138, 138, 153, 153, 157, 157, 168, 168, 193, 193, 200, 200, 222, 222, 231, 231, 244, 244, 258, 258, 282, 282, 288, 288, 293, 293, 310, 310, 313, 313, 324, 324, 346, 346, 353, 353, 357, 357, 374, 374, 378, 378, 394, 394, 413, 413, 436, 436, 438, 438, 457, 457, 457, 457, 467, 467, 489, 489, 691, 691, 749, 749, 794, 794, 818, 818, 843, 843, 854, 854, 871, 871, 918, 918], "q = (1, 0, 0) ≡ (0, 1, 0)": [92, 99, 119, 123, 126, 137, 148, 159, 176, 185, 185, 185, 189, 193, 194, 208, 219, 223, 227, 228, 238, 240, 252, 254, 264, 265, 270, 273, 277, 284, 295, 300, 316, 325, 332, 334, 335, 346, 363, 370, 370, 371, 372, 378, 382, 388, 398, 406, 420, 420, 425, 438, 444, 446, 452, 455, 460, 461, 466, 491, 494, 503, 668, 672, 700, 739, 778, 786, 822, 828, 836, 838, 854, 860, 868, 883, 896, 954], "q = (1, 0, 1/2) ≡ (0, 1, 1/2)": [106, 106, 118, 118, 138, 138, 141, 141, 174, 174, 177, 177, 198, 198, 208, 208, 220, 220, 226, 226, 248, 248, 255, 255, 258, 258, 276, 276, 294, 294, 294, 294, 296, 296, 334, 334, 356, 356, 358, 358, 358, 358, 380, 380, 381, 381, 394, 394, 427, 427, 432, 432, 435, 435, 462, 462, 462, 462, 493, 493, 507, 507, 686, 686, 703, 703, 782, 782, 819, 819, 830, 830, 857, 857, 870, 870, 933, 933], "q = (1/2, 1/2, 0)": [115, 115, 125, 125, 147, 147, 159, 159, 177, 177, 181, 181, 190, 190, 194, 194, 220, 220, 236, 236, 248, 248, 267, 267, 273, 273, 292, 292, 298, 298, 313, 313, 318, 318, 334, 334, 347, 347, 351, 351, 360, 360, 373, 373, 383, 383, 385, 385, 403, 403, 421, 421, 428, 428, 448, 448, 456, 456, 483, 483, 488, 488, 679, 679, 698, 698, 801, 801, 834, 834, 852, 852, 859, 859, 877, 877, 920, 920], "q = (1/2, 1/2, 1/2)": [116, 116, 130, 130, 149, 149, 150, 150, 169, 169, 175, 175, 193, 193, 206, 206, 210, 210, 239, 239, 253, 253, 258, 258, 283, 283, 289, 289, 301, 301, 313, 313, 322, 322, 331, 331, 336, 336, 350, 350, 364, 364, 366, 366, 374, 374, 386, 386, 412, 412, 415, 415, 432, 432, 450, 450, 459, 459, 481, 481, 496, 496, 686, 686, 687, 687, 812, 812, 823, 823, 854, 854, 857, 857, 876, 876, 919, 919]}, "dispersion_cm-1": {"(ζ, 0, 0)": {"ζ = 0": [0, 0, 0, 130, 141, 144, 148, 159, 161, 169, 177, 190, 196, 199, 210, 213, 215, 224, 224, 226, 230, 255, 257, 261, 270, 277, 280, 288, 293, 299, 304, 309, 315, 326, 329, 332, 333, 333, 346, 354, 358, 361, 365, 374, 376, 377, 393, 404, 410, 416, 422, 426, 427, 450, 452, 453, 464, 468, 472, 479, 482, 496, 679, 682, 694, 740, 788, 799, 825, 831, 839, 856, 859, 863, 870, 874, 904, 930], "ζ = 1/2*": [108, 116, 121, 128, 142, 152, 156, 161, 165, 171, 176, 178, 193, 195, 198, 209, 210, 236, 237, 244, 246, 251, 263, 265, 266, 279, 283, 284, 301, 301, 305, 309, 322, 329, 329, 331, 344, 350, 352, 354, 364, 365, 368, 373, 376, 381, 385, 389, 403, 406, 416, 418, 426, 428, 446, 453, 457, 459, 480, 483, 487, 496, 681, 686, 686, 698, 790, 815, 819, 852, 856, 857, 859, 859, 862, 878, 919, 922], "ζ = 1": [92, 99, 119, 123, 126, 137, 148, 159, 176, 185, 185, 185, 189, 193, 194, 208, 219, 223, 227, 228, 238, 240, 252, 254, 264, 265, 270, 273, 277, 284, 295, 300, 316, 325, 332, 334, 335, 346, 363, 370, 370, 371, 372, 378, 382, 388, 398, 406, 420, 420, 425, 438, 444, 446, 452, 455, 460, 461, 466, 491, 494, 503, 668, 672, 700, 739, 778, 786, 822, 828, 836, 838, 854, 860, 868, 883, 896, 954]}, "(0, ζ, 0)": {"ζ = 0": [0, 0, 0, 130, 141, 144, 148, 159, 161, 169, 177, 190, 196, 199, 210, 213, 215, 224, 226, 226, 230, 241, 257, 261, 263, 270, 277, 280, 299, 303, 304, 309, 315, 326, 332, 333, 333, 334, 346, 353, 354, 358, 374, 376, 377, 387, 404, 410, 411, 416, 426, 427, 448, 450, 453, 459, 462, 464, 468, 472, 482, 496, 679, 682, 740, 757, 788, 799, 811, 825, 831, 839, 856, 863, 870, 874, 880, 948], "ζ = 1/2*": [55, 57, 99, 126, 139, 141, 158, 165, 172, 178, 181, 182, 191, 201, 202, 206, 208, 213, 228, 229, 232, 233, 250, 254, 259, 272, 276, 285, 287, 294, 307, 307, 309, 324, 332, 333, 334, 344, 354, 360, 360, 363, 372, 377, 389, 401, 402, 410, 412, 421, 425, 430, 435, 445, 452, 455, 458, 459, 469, 487, 489, 500, 673, 678, 722, 748, 783, 791, 817, 829, 833, 833, 855, 864, 868, 879, 889, 951], "ζ = 1": [92, 99, 119, 123, 126, 137, 148, 159, 176, 185, 185, 185, 189, 193, 194, 208, 219, 223, 227, 228, 238, 240, 252, 254, 264, 265, 270, 273, 277, 284, 295, 300, 316, 325, 332, 334, 335, 346, 363, 370, 370, 371, 372, 378, 382, 388, 398, 406, 420, 420, 425, 438, 444, 446, 452, 455, 460, 461, 466, 491, 494, 503, 668, 672, 700, 739, 778, 786, 822, 828, 836, 838, 854, 860, 868, 883, 896, 954]}, "(0, 0, ζ)": {"ζ = 0": [0, 0, 0, 130, 141, 144, 148, 159, 161, 169, 177, 190, 196, 201, 210, 213, 215, 224, 224, 230, 232, 241, 257, 261, 263, 270, 277, 280, 293, 301, 304, 309, 315, 327, 329, 332, 333, 344, 346, 353, 354, 358, 361, 374, 377, 387, 404, 410, 416, 422, 426, 427, 429, 450, 452, 453, 459, 464, 468, 472, 482, 496, 679, 694, 740, 755, 788, 799, 811, 825, 831, 849, 859, 863, 870, 874, 904, 917], "ζ = 1/4*": [40, 43, 73, 109, 120, 150, 154, 155, 158, 168, 180, 183, 188, 198, 207, 209, 211, 222, 232, 232, 234, 245, 259, 260, 267, 276, 282, 288, 288, 298, 303, 306, 320, 322, 328, 329, 337, 345, 352, 353, 355, 360, 361, 373, 380, 384, 398, 406, 414, 416, 430, 430, 432, 446, 454, 458, 459, 461, 463, 472, 484, 494, 683, 694, 743, 753, 790, 797, 813, 823, 834, 850, 854, 860, 871, 872, 911, 918], "ζ = 1/2": [76, 76, 84, 84, 138, 138, 153, 153, 157, 157, 168, 168, 193, 193, 200, 200, 222, 222, 231, 231, 244, 244, 258, 258, 282, 282, 288, 288, 293, 293, 310, 310, 313, 313, 324, 324, 346, 346, 353, 353, 357, 357, 374, 374, 378, 378, 394, 394, 413, 413, 436, 436, 438, 438, 457, 457, 457, 457, 467, 467, 489, 489, 691, 691, 749, 749, 794, 794, 818, 818, 843, 843, 854, 854, 871, 871, 918, 918]}}, "density_of_states": {"bin_width_cm-1": 50, "percent_of_modes": [0, 1, 6, 11, 9, 11, 10, 13, 8, 9, 0, 0, 0, 4, 1, 2, 5, 6, 2, 0]}, "mean_frequency_cm-1": 407, "mean_frequency_by_element_cm-1": {"Mg": 316, "Co": 200, "V": 416, "O": 454}, "debye_temperature_of_the_mean_frequency_K": 782, "widest_gap_cm-1": 154, "branch_groups": [{"branches": 62, "range_cm-1": [0, 513], "kinetic_energy_percent": {"O": 58, "Mg": 19, "V": 13}}, {"branches": 4, "range_cm-1": [667, 757], "kinetic_energy_percent": {"O": 69, "V": 30}}, {"branches": 12, "range_cm-1": [778, 954], "kinetic_energy_percent": {"O": 76, "V": 23}}], "zero_point_energy_meV_per_atom": 75.8, "vibrational_free_energy_meV_per_atom": {"50 K": 76, "100 K": 75, "200 K": 68, "298 K": 55, "600 K": -21, "1000 K": -175}, "vibrational_entropy_J_per_K_mol_atoms": {"50 K": 0.5, "100 K": 3.0, "200 K": 9.9, "298 K": 16.4, "600 K": 30.8, "1000 K": 42.8}, "isochoric_heat_capacity_J_per_K_mol_atoms": {"50 K": 1.5, "100 K": 6.3, "200 K": 14.0, "298 K": 18.1, "600 K": 22.6, "1000 K": 24.0}, "isochoric_specific_heat_at_298_K_J_per_g_K": 0.696, "mean_on_site_force_constant_N_per_m": {"Mg": 160, "Co": 168, "V": 763, "O": 245}, "rms_displacement_along_one_axis_at_298_K_Å": {"Mg": 0.075, "Co": 0.074, "V": 0.061, "O": 0.079}, "rms_displacement_along_one_axis_at_0_K_Å": {"Mg": 0.051, "Co": 0.041, "V": 0.036, "O": 0.056}, "rms_displacement_by_axis_at_298_K_Å": {"Mg": {"a": 0.07, "b": 0.077, "c": 0.079}, "Co": {"a": 0.07, "b": 0.087, "c": 0.064}, "V": {"a": 0.065, "b": 0.059, "c": 0.061}, "O": {"a": 0.079, "b": 0.079, "c": 0.079}}}, "structure": {"cell": {"a": 6.034, "b": 11.435, "c": 8.301}, "sites": [["Mg", "8e", 0.25, 0.1345, 0.25], ["Co", "4a", 0, 0, 0], ["V", "8f", 0, 0.1214, 0.6195], ["O", "8f", 0, 0.0017, 0.247], ["O", "8f", 0, 0.249, 0.7266], ["O", "16g", 0.2288, 0.1177, 0.5004]], "relaxed_in": "r²SCAN+U (U = 2.3 eV on Co and 1 eV on V)", "starting_structure": "a calculated one from the Materials Project"}, "ground_state": {"method": "r²SCAN+U", "program": "dft", "energy_above_hull_meV_per_atom": 0, "magnetic_order": "ferromagnetic", "kind_of_order_is_decided_in_this_method": false}, "notes_on_the_results": {"notes": ["The zone's boundary is listed only where a wave doubles the cell. The softest mode there has 34% of its kinetic energy on O, 27% on V, 26% on Co and 14% on Mg, and moves the atoms mostly along b. Co moves furthest.", "The forces are those of its calculated ferromagnetic order at 0 K.", "The remaining notes are on the crystal's structure and ground state.", "The magnetic order is undecided, since the lowest states are too close to rank with confidence."]}, "run_times": {"this_property": ["r²SCAN+U single point, 105 runs (spin-polarised): from 25 s (26 atoms, 64 k-points) to 6.4 min (52 atoms, 32 k-points) on 16 vCPUs, summing to 3.4 h.", "PBEsol+U single point, 3 runs (26 atoms, spin-polarised): from 21 s to 43 s (both of those: 45 k-points) on 4 vCPUs, summing to 93 s.", "PBEsol+U search for the lowest filling of the orbitals (26 atoms, 12 k-points, spin-polarised, light settings): 68 s on 4 vCPUs (Intel Xeon 6975P-C).", "PBEsol+U relaxation (26 atoms, 45 k-points, spin-polarised, 6 steps): 75 s on 4 vCPUs (Intel Xeon Platinum 8375C).", "PBEsol+U single point with band energies, 2 runs (26 atoms, 144 k-points, spin-polarised): 51 s (bands at 47 k-points) and 63 s (bands at 17 k-points) on 4 vCPUs (Intel Xeon 6975P-C).", "PBEsol+U DFPT permittivity and Born charges with their ground state (26 atoms, 72 k-points, 288-point k-mesh for the field's response in a reduced basis, spin-polarised): 4.4 min on one H100 GPU.", "phonopy, phonon spectrum and thermal properties from given force constants (26 atoms): 10 s on 4 vCPUs (AMD EPYC).", "phonopy, phonon density of states from given force constants (26 atoms): 4 s on 4 vCPUs (AMD EPYC).", "phonopy, phonon dispersion from given force constants (26 atoms): 2 s on 4 vCPUs (AMD EPYC).", "Together these used 55 vCPU-hours and 4.4 min of an H100."]}}